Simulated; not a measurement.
{"case": "Sb in place of Si at the interface of Al(001) on Si(001)", "method": "The results below are calculated by density functional theory, and not measured. Each follows the name of its functional. The learned potential PET-MAD relaxed 141 starting structures. From its lowest and displacements of the best, r²SCAN in our DFT code (PAW, 500 eV, Gaussian smearing of 0.1 eV) relaxed 21 to 0.02 eV/Å on a shifted 3×3 k-mesh, and gave the listed sites' values on 6×6. The slab has a dipole correction. Its two ends are held, at the distance that PET-MAD's relaxation or else the clean cell gave, unless r²SCAN's stress across it was over 0.3 GPa and so reset that. HSE06, also in our DFT code, ran on the whole cell at r²SCAN's structures. Its value is its difference from r²SCAN on 4×4, added to r²SCAN's. Taking that on 3×3 instead moves the energies and shifts that are given by up to 0.02 eV. For 3 of HSE06's sites our DFT code warned that a state with a gap or unpaired electrons might lie lower, which wasn't pursued. Band edges are the bulk crystal's in the same functional, placed in the cell by the potential at its atoms. For the lower density, only each region's lowest site, and any undistorted rival of a distorted one, were relaxed again by r²SCAN in a wider cell, with spin where they had it and values on 2×2. The meshes leave a change of under about 0.03 eV between the densities unresolved. A site has spin only where a moment is given. Nothing has spin–orbit coupling.", "check_against_measurements": "This method failed its check against measurements: r²SCAN missed 14 segregation and partition energies at silicides and germanides by 0.46 eV (root mean square), against 0.28 eV for guessing zero, though nearly all of those rest on one study each and about half weren't at equilibrium. Its shifts at the lowest site missed 22 measured changes in the effective barrier, mostly at unknown densities of dopant, by 0.26 eV, against 0.29 eV for guessing no change, and had the right sign for only 11 of the 15 that were 0.1 eV or more. No measurement tested the segregation energy from the semiconductor's interior, which site is lowest, the barriers themselves, or any value in HSE06 or at the lower density.", "numerical_checks": "In 24 cases at contacts, r²SCAN single points in VASP came within 0.08 eV of our DFT code's for one segregation energy each and any shift, and a finer k-mesh moved those by up to 0.04 eV. A longer search found no lower site for that energy but for a form of Se in Si that only a dense sheet can take. A slab thinner by a fifth moved four dopants' energies at one contact by up to 0.07 eV from the semiconductor's interior and 0.13 eV from the metal's.", "limits": "This is one ordered interface at 0 K, with one dopant atom in each cell. It has no steps, dislocations, vacancies, clusters or second phases, which can dominate a real sample, and nothing tests whether so much of the dopant would dissolve.", "interface": "Calculated figures here are r²SCAN's, unless another method is named. Al (fcc, space group Fm-3m, with a = 3.99 Å before straining) is laid with its (001) face on Si(001), and its [1 0 0] direction along the semiconductor's [1 1 0]. The semiconductor has r²SCAN's own lattice, and the contact is strained to fit it, by −3.6% both along that direction and across it. That leaves it under a mean compression of 4.2 GPa, which a relaxed film lacks. That stress raises a dopant's energy inside the contact by about 0.13 eV for each 5 Å³ that it adds, and does the opposite for one that shrinks the crystal. This orientation was picked because it fits a small cell, and needn't be the one in which a real film grows. The Si ends in a plane of 4 Si. The next plane has 4 Al, and the one over it 8 Al. The bonds from the semiconductor to the contact, up to 1.2 times the sum of the covalent radii, are 8 Si–Al of 2.47 Å. The slab has 28 Å of the semiconductor under 14 Å of the contact. The contact's far face is held on the strained crystal's sites, and is bare. Hydrogen closes every bond of the semiconductor's far face. The learned potential PET-MAD searched over where the contact begins and how the two lie, with single atoms of Al added or removed, and r²SCAN relaxed 10 of its lowest structures. The lowest of those was taken. Short anneals with that potential then found no lower arrangement of the same atoms. The search may have missed a lower structure, and kept only abrupt ones, so any mixing or further reaction of the two crystals is left out. The structure wasn't compared with a measured one.", "definitions": "The segregation energy is that of the cell with Sb on the lowest site found at the interface, less that with it on the lowest found in one side's interior, both in place of Si. It is negative where the dopant prefers the interface, which reaches from about 3.7 Å under the boundary to 3.8 Å over it. The boundary is the height at which Si, below, meets Al. The energies in sites count from that lowest site at the interface. Every cell is neutral and has one dopant, so in an interior too the dopants form a sheet. Its carriers can pass to the other side, 1 to 2 nm away, so that reference isn't a bulk crystal's at a set Fermi level. The shift is the doped cell's barrier for electrons less the clean cell's, from the electrostatic potential at the deep atoms of each side, so that it includes any band bending in the first 1 to 2 nm. The barrier for holes changes by as much the other way. A barrier lies between the Fermi level and a band edge of bulk Si, and is negative where the Fermi level is in that band. Sb was also tried in place of Al or as an interstitial, with DFT only where the potential put that near the lowest. Sites that replace different atoms are compared at the chemical potentials that the crystals Si and Al set.", "warnings": ["Some of these results are doubtful; see the notes after them."], "dopant_density_in_1e14_per_cm2": 1.69, "segregation_energy_eV": {"from the interior of Si": {"r2SCAN": -1.27, "HSE06": -1.37}}, "electron_barrier_shift_eV": {"r2SCAN": -0.15, "HSE06": -0.19}, "lowest_site_at_the_interface": {"relaxed_in": "r2SCAN", "place": "the first atomic layer of Si", "sort": "in place of Si", "height_over_the_boundary_A": -0.7, "neighbours": "2 Si at 2.56 Å and 2 Al at 2.66 Å", "replaces_atom": 81}, "barriers_eV": {"r2SCAN": {"clean": {"for electrons": 0.63, "for holes": 0.15}, "doped": {"for electrons": 0.48, "for holes": 0.3}}, "HSE06": {"clean": {"for electrons": 0.87, "for holes": 0.28}, "doped": {"for electrons": 0.68, "for holes": 0.47}}}, "at_a_lower_density_in_r2SCAN": {"dopant_density_in_1e14_per_cm2": 0.42, "segregation_energy_eV": {"from the interior of Si": -0.94}, "electron_barrier_shift_eV": -0.03, "neighbours_at_the_interface": "2 Si at 2.56 Å and 2 Al at 2.65 Å"}, "over_all_sorts_of_site_in_r2SCAN": {"lowest_sort": {"at the interface": "in place of Si", "inside Si": "in place of Si", "inside Al": "in place of Al"}, "segregation_energy_eV": {"from the interior of Si": -1.27, "from the interior of Al": -1.62}, "electron_barrier_shift_eV": -0.15}, "sites": [{"relaxed_in": "r2SCAN", "place": "the interior of Si", "sort": "in place of Si", "height_over_the_boundary_A": -15.7, "neighbours": "4 Si at 2.56 Å", "replaces_atom": 43, "counts_as_the_interface": false, "energy_eV": {"r2SCAN": 1.27, "HSE06": 1.37}, "raises_the_upper_ends_levels_against_the_lowers_by_eV": {"r2SCAN": 0.72}}, {"relaxed_in": "r2SCAN", "place": "the sixth atomic layer of Si", "sort": "in place of Si", "height_over_the_boundary_A": -7.6, "neighbours": "4 Si at 2.56 Å", "replaces_atom": 49, "counts_as_the_interface": false, "energy_eV": {"r2SCAN": 1.03}, "raises_the_upper_ends_levels_against_the_lowers_by_eV": {"r2SCAN": 0.66}}, {"relaxed_in": "r2SCAN", "place": "the third atomic layer of Si", "sort": "in place of Si", "height_over_the_boundary_A": -3.5, "neighbours": "4 Si at 2.56 to 2.57 Å", "replaces_atom": 79, "counts_as_the_interface": true, "energy_eV": {"r2SCAN": 0.65, "HSE06": 0.63}, "electron_barrier_shift_eV": {"r2SCAN": -0.54, "HSE06": -0.65}}, {"relaxed_in": "r2SCAN", "place": "the second atomic layer of Si", "sort": "in place of Si", "height_over_the_boundary_A": -2.0, "neighbours": "4 Si at 2.57 Å", "replaces_atom": 80, "counts_as_the_interface": true, "energy_eV": {"r2SCAN": 0.47}, "electron_barrier_shift_eV": {"r2SCAN": -0.33}}, {"relaxed_in": "r2SCAN", "place": "the first atomic layer of Si", "sort": "in place of Si", "height_over_the_boundary_A": -0.7, "neighbours": "2 Si at 2.56 Å and 2 Al at 2.66 Å", "replaces_atom": 81, "counts_as_the_interface": true, "energy_eV": {"r2SCAN": 0.0, "HSE06": 0.0}, "electron_barrier_shift_eV": {"r2SCAN": -0.15, "HSE06": -0.19}}, {"relaxed_in": "r2SCAN", "place": "the first atomic layer of Al", "sort": "in place of Al", "height_over_the_boundary_A": 0.7, "neighbours": "2 Si at 2.59 Å and 4 Al at 2.82 to 3.01 Å", "replaces_atom": 87, "counts_as_the_interface": true, "energy_eV": {"r2SCAN": 0.14}, "electron_barrier_shift_eV": {"r2SCAN": -0.07}}, {"relaxed_in": "r2SCAN", "place": "the interior of Al", "sort": "in place of Al", "height_over_the_boundary_A": 6.8, "neighbours": "12 Al at 2.80 to 3.03 Å", "replaces_atom": 122, "counts_as_the_interface": false, "energy_eV": {"r2SCAN": 1.62}}, {"relaxed_in": "r2SCAN", "place": "the interior of Al", "sort": "in place of Al", "height_over_the_boundary_A": 9.0, "neighbours": "12 Al at 2.80 to 2.97 Å", "replaces_atom": 118, "counts_as_the_interface": false, "energy_eV": {"r2SCAN": 1.62}}], "change_in_an_electrons_potential_energy": {"about": "In r²SCAN, with the dopant on that lowest site: the median over the other atoms in slices of 4 Å, against the deep atoms of Si.", "height_over_the_boundary_A": [-29, -25, -21, -18, -15, -11, -6, -2, 2, 6, 10, 14], "eV": [0.0, 0.0, 0.0, 0.0, 0.0, -0.01, -0.02, -0.03, 0.13, 0.15, 0.15, 0.15]}, "structures": {"about": "Cartesian positions in Å, both relaxed in r²SCAN. The doped one has the lowest site at the interface, and began from PET-MAD's relaxed structure. Atoms count from 1.", "cell": [[7.6993, 0.0, 0.0], [0.0, 7.6993, 0.0], [0.0, 0.0, 58.7949]], "boundary_z": 37.15, "held_atoms": [1, 2, 9, 10, 17, 18, 25, 26, 33, 34, 35, 36, 37, 38, 39, 40, 120, 121, 125, 126, 130, 131, 135, 136, 140, 141, 145, 146, 150, 151, 155, 156], "clean": ["Si 3.554 3.855 7.652", "Si 3.903 5.779 8.937", "Si 5.823 1.931 10.297", "Si 5.786 3.855 11.657", "Si 0.012 0.006 13.018", "Si 0.014 1.931 14.380", "Si 1.939 5.780 15.741", "Si 1.939 0.006 17.103", "Si 3.555 0.004 7.651", "Si 3.902 1.929 8.937", "Si 5.823 5.780 10.297", "Si 5.786 0.006 11.657", "Si 0.012 3.856 13.018", "Si 0.014 5.780 14.379", "Si 1.939 1.931 15.741", "Si 1.939 3.855 17.103", "Si 7.404 3.855 7.652", "Si 0.053 5.780 8.937", "Si 1.974 1.931 10.297", "Si 1.937 3.856 11.657", "Si 3.861 0.006 13.018", "Si 3.864 1.931 14.380", "Si 5.789 5.780 15.741", "Si 5.788 0.006 17.103", "Si 7.404 0.006 7.652", "Si 0.053 1.931 8.937", "Si 1.973 5.780 10.297", "Si 1.936 0.006 11.657", "Si 3.861 3.856 13.018", "Si 3.864 5.780 14.380", "Si 5.789 1.931 15.741", "Si 5.788 3.856 17.103", "H 2.081 3.857 7.451", "H 4.120 3.857 6.278", "H 2.081 0.005 7.449", "H 4.121 0.006 6.278", "H 0.270 3.855 6.278", "H 5.930 3.857 7.451", "H 5.930 0.009 7.452", "H 0.269 0.007 6.278", "Si 3.864 3.855 18.464", "Si 3.864 5.780 19.826", "Si 5.788 1.931 21.188", "Si 5.788 3.856 22.549", "Si 0.014 0.006 23.911", "Si 0.014 1.931 25.272", "Si 1.939 5.780 26.633", "Si 1.939 0.006 27.994", "Si 3.863 3.856 29.355", "Si 3.864 0.006 18.464", "Si 3.864 1.931 19.826", "Si 5.788 5.781 21.188", "Si 5.788 0.006 22.549", "Si 0.014 3.856 23.911", "Si 0.014 5.781 25.272", "Si 1.939 1.931 26.633", "Si 1.939 3.856 27.994", "Si 3.863 0.006 29.355", "Si 0.014 3.856 18.464", "Si 0.014 5.780 19.826", "Si 1.939 1.931 21.188", "Si 1.939 3.856 22.549", "Si 3.863 0.006 23.911", "Si 3.863 1.931 25.272", "Si 5.788 5.780 26.633", "Si 5.788 0.006 27.994", "Si 0.014 3.856 29.355", "Si 0.014 0.006 18.464", "Si 0.014 1.931 19.826", "Si 1.939 5.780 21.188", "Si 1.939 0.006 22.549", "Si 3.863 3.856 23.911", "Si 3.863 5.781 25.272", "Si 5.788 1.931 26.633", "Si 5.788 3.856 27.994", "Si 0.014 0.006 29.355", "Si 3.863 5.781 30.716", "Si 5.788 1.931 32.077", "Si 5.788 3.856 33.435", "Si 0.014 0.006 34.800", "Si 0.014 1.931 36.151", "Si 3.863 1.931 30.716", "Si 5.788 5.781 32.077", "Si 5.788 0.006 33.435", "Si 0.014 3.856 34.800", "Si 0.014 5.781 36.151", "Al 5.788 1.931 37.675", "Al 3.863 1.932 39.678", "Al 1.939 1.932 41.800", "Al 1.939 0.007 39.633", "Al 0.014 0.007 41.748", "Al 5.788 5.781 37.675", "Al 3.863 5.781 39.678", "Al 1.939 5.781 41.800", "Al 1.938 3.856 39.633", "Al 0.014 3.856 41.748", "Si 0.014 5.780 30.716", "Si 1.939 1.931 32.077", "Si 1.939 3.856 33.435", "Si 3.863 0.006 34.800", "Si 3.863 1.931 36.151", "Si 0.014 1.931 30.716", "Si 1.939 5.781 32.077", "Si 1.939 0.006 33.435", "Si 3.863 3.856 34.800", "Si 3.863 5.781 36.151", "Al 1.938 1.931 37.675", "Al 0.014 1.931 39.678", "Al 5.788 1.932 41.800", "Al 5.788 0.007 39.633", "Al 3.863 0.007 41.748", "Al 1.938 5.781 37.675", "Al 0.014 5.781 39.678", "Al 5.788 5.781 41.800", "Al 5.788 3.856 39.633", "Al 3.863 3.856 41.748", "Al 3.863 1.932 43.918", "Al 1.938 1.932 45.996", "Al 0.014 1.932 48.090", "Al 5.788 1.932 50.223", "Al 3.859 1.932 52.295", "Al 1.939 0.007 43.880", "Al 0.014 0.007 45.993", "Al 5.788 0.007 48.079", "Al 3.863 0.007 50.223", "Al 1.935 0.007 52.295", "Al 3.863 5.781 43.918", "Al 1.938 5.781 45.996", "Al 0.014 5.781 48.090", "Al 5.788 5.782 50.223", "Al 3.859 5.782 52.295", "Al 1.939 3.857 43.880", "Al 0.014 3.857 45.993", "Al 5.788 3.857 48.079", "Al 3.863 3.857 50.223", "Al 1.935 3.857 52.295", "Al 0.014 1.932 43.918", "Al 5.788 1.932 45.996", "Al 3.863 1.932 48.090", "Al 1.938 1.932 50.223", "Al 0.010 1.932 52.295", "Al 5.788 0.007 43.880", "Al 3.863 0.007 45.993", "Al 1.939 0.007 48.079", "Al 0.013 0.007 50.223", "Al 5.784 0.007 52.295", "Al 0.014 5.781 43.918", "Al 5.788 5.781 45.996", "Al 3.863 5.781 48.090", "Al 1.938 5.782 50.223", "Al 0.010 5.782 52.295", "Al 5.788 3.857 43.880", "Al 3.863 3.857 45.993", "Al 1.939 3.857 48.079", "Al 0.013 3.857 50.223", "Al 5.784 3.857 52.295"], "doped": ["Si 3.554 3.855 7.470", "Si 3.903 5.779 8.755", "Si 5.823 1.931 10.117", "Si 5.786 3.856 11.479", "Si 0.012 0.006 12.842", "Si 0.014 1.931 14.205", "Si 1.939 5.781 15.569", "Si 1.938 0.007 16.932", "Si 3.555 0.004 7.470", "Si 3.902 1.929 8.755", "Si 5.823 5.780 10.117", "Si 5.786 0.006 11.479", "Si 0.012 3.856 12.842", "Si 0.014 5.781 14.205", "Si 1.939 1.932 15.569", "Si 1.938 3.856 16.932", "Si 7.404 3.855 7.470", "Si 0.053 5.780 8.755", "Si 1.973 1.931 10.118", "Si 1.937 3.856 11.479", "Si 3.861 0.007 12.842", "Si 3.864 1.932 14.205", "Si 5.788 5.781 15.569", "Si 5.788 0.007 16.932", "Si 7.404 0.006 7.470", "Si 0.053 1.931 8.756", "Si 1.974 5.781 10.117", "Si 1.937 0.006 11.479", "Si 3.861 3.856 12.842", "Si 3.864 5.781 14.206", "Si 5.789 1.932 15.569", "Si 5.788 3.856 16.932", "H 2.081 3.857 7.269", "H 4.120 3.857 6.097", "H 2.081 0.005 7.268", "H 4.121 0.006 6.097", "H 0.270 3.855 6.097", "H 5.930 3.857 7.269", "H 5.930 0.009 7.270", "H 0.269 0.007 6.097", "Si 3.863 3.856 18.295", "Si 3.863 5.782 19.658", "Si 5.788 1.932 21.023", "Si 5.787 3.858 22.386", "Si 0.014 0.006 23.748", "Si 0.013 1.933 25.107", "Si 1.938 5.783 26.479", "Si 1.935 0.012 27.838", "Si 3.863 3.849 29.196", "Si 3.863 0.008 18.295", "Si 3.863 1.932 19.659", "Si 5.788 5.782 21.022", "Si 5.787 0.007 22.386", "Si 0.013 3.859 23.748", "Si 0.013 5.782 25.114", "Si 1.936 1.933 26.471", "Si 1.936 3.854 27.838", "Si 3.863 0.018 29.196", "Si 0.014 3.857 18.296", "Si 0.014 5.782 19.659", "Si 1.939 1.932 21.023", "Si 1.939 3.858 22.386", "Si 3.863 0.007 23.750", "Si 3.863 1.933 25.112", "Si 5.788 5.783 26.479", "Si 5.790 0.012 27.838", "Si 0.013 3.855 29.206", "Si 0.014 0.008 18.296", "Si 0.014 1.932 19.660", "Si 1.939 5.782 21.022", "Si 1.939 0.007 22.386", "Si 3.863 3.859 23.750", "Si 3.863 5.783 25.115", "Si 5.791 1.933 26.471", "Si 5.790 3.854 27.838", "Si 0.013 0.011 29.206", "Si 3.862 5.783 30.538", "Si 5.788 1.933 31.942", "Si 5.760 3.873 33.287", "Si 0.013 -0.128 34.594", "Sb 0.014 1.934 36.116", "Si 3.863 1.933 30.574", "Si 5.773 5.783 31.910", "Si 5.760 -0.006 33.287", "Si 0.013 3.995 34.594", "Si 0.013 5.783 36.105", "Al 5.606 1.926 37.731", "Al 3.864 1.932 39.826", "Al 1.928 1.932 41.812", "Al 1.942 -0.006 39.618", "Al 0.014 0.006 41.731", "Al 5.770 5.788 37.631", "Al 3.864 5.780 39.689", "Al 1.930 5.781 41.790", "Al 1.941 3.870 39.620", "Al 0.013 3.857 41.730", "Si 0.013 5.783 30.565", "Si 1.937 1.933 31.942", "Si 1.966 3.872 33.288", "Si 3.863 -0.009 34.696", "Si 3.861 1.934 36.018", "Si 0.013 1.933 30.575", "Si 1.952 5.783 31.911", "Si 1.965 -0.006 33.288", "Si 3.864 3.877 34.696", "Si 3.863 5.783 36.078", "Al 2.119 1.934 37.735", "Al 0.014 1.931 39.661", "Al 5.799 1.932 41.812", "Al 5.785 -0.006 39.623", "Al 3.863 -0.011 41.777", "Al 1.956 5.780 37.631", "Al 0.013 5.781 39.651", "Al 5.796 5.781 41.790", "Al 5.785 3.869 39.615", "Al 3.864 3.874 41.777", "Al 3.863 1.932 43.926", "Al 1.937 1.932 45.994", "Al 0.014 1.932 48.087", "Al 5.788 1.932 50.223", "Al 3.859 1.932 52.295", "Al 1.936 0.005 43.880", "Al 0.014 0.005 45.993", "Al 5.789 0.007 48.078", "Al 3.863 0.007 50.223", "Al 1.935 0.007 52.295", "Al 3.863 5.781 43.923", "Al 1.938 5.781 45.993", "Al 0.014 5.781 48.089", "Al 5.788 5.782 50.223", "Al 3.859 5.782 52.295", "Al 1.936 3.858 43.880", "Al 0.013 3.859 45.993", "Al 5.789 3.857 48.078", "Al 3.863 3.857 50.223", "Al 1.935 3.857 52.295", "Al 0.014 1.932 43.921", "Al 5.789 1.932 45.995", "Al 3.863 1.932 48.088", "Al 1.938 1.932 50.223", "Al 0.010 1.932 52.295", "Al 5.791 0.005 43.880", "Al 3.863 0.007 45.995", "Al 1.938 0.007 48.078", "Al 0.013 0.007 50.223", "Al 5.784 0.007 52.295", "Al 0.014 5.781 43.908", "Al 5.788 5.782 45.993", "Al 3.863 5.781 48.088", "Al 1.938 5.782 50.223", "Al 0.010 5.782 52.295", "Al 5.791 3.858 43.880", "Al 3.863 3.857 45.995", "Al 1.938 3.857 48.078", "Al 0.013 3.857 50.223", "Al 5.784 3.857 52.295"]}, "notes_on_the_results": {"warnings": ["In r²SCAN the fit leaves Al under a mean pressure of 4.2 GPa, which can move a misfitting dopant's energy there by tenths of an eV from a relaxed film's.", "In r²SCAN a site about halfway to the interior of Si differs from the like site there by −0.24 eV, so that reference depends on its depth or its neighbours.", "In r²SCAN the segregation energy from Si changes by +0.33 eV at the lower density, so the main value isn't a lone dopant's."]}, "run_times": ["r²SCAN relaxation in our DFT code, 23 runs (156 to 157 atoms): 77 to 197 s each on 16 vCPUs (AMD EPYC).", "search of the dopant's sites with the learned potential PET-MAD (156 atoms): 523 s on 16 vCPUs (AMD EPYC).", "r²SCAN single point in our DFT code, 22 runs (1 to 156 atoms): 3 to 308 s each on 16 vCPUs (AMD EPYC).", "HSE06 single point in our DFT code, 7 runs (156 atoms): 161 to 292 s each on 32 vCPUs (AMD EPYC).", "HSE06 single point in our DFT code (156 atoms): 255 s on 16 vCPUs (AMD EPYC).", "r²SCAN relaxation in our DFT code, 7 runs (624 atoms): 394 to 809 s each on 60 vCPUs (Intel Xeon).", "r²SCAN single point in our DFT code, 3 runs (624 atoms): 280 to 528 s each on 32 vCPUs (AMD EPYC).", "r²SCAN band edges of a bulk crystal in our DFT code, 2 runs (2 atoms): 5 s each on 16 vCPUs (AMD EPYC).", "HSE06 band edges of a bulk crystal in our DFT code (2 atoms): 7 s on 16 vCPUs (AMD EPYC)."]}